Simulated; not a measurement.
{"formula": "Cs3In2I7", "space_group": "I4/mmm", "property": "Bader charges", "method": {"name": "r²SCAN+rVV10, with Bader's analysis of the density", "program": "our DFT code", "known_error": "In our tests on over 100 crystals, our DFT code's and VASP's mean charges of an element differed by 0.01 e in the median, and by about 0.3 e at most, in perchlorates, where our DFT code's match a calculation with all the electrons."}, "notes": ["Sites are numbered by element in the order of the structure's list, and are given only where an element's atoms differ by 0.05 e or more.", "A Bader charge is not an oxidation state: in a salt it's usually smaller, and in an alloy it also counts how the atoms share the space.", "Our own script averages the atoms' charges, and gives any maximum of the density on a bond between two like atoms of a non-metal or metalloid to those atoms.", "Electrons between the atoms, as in an electride, count as an atom's unless the density has a maximum there.", "The values leave out spin–orbit coupling."], "caution": "The crystal's structure or ground state is in some doubt; see the notes after the results.", "values": {"mean_charges_e": {"Cs": 0.85, "In": 0.91, "I": -0.62}, "charges_of_unlike_sites_e": {"I1": -0.65, "I2": -0.7, "I3": -0.58}, "mean_basin_volumes_Å3": {"Cs": 42.8, "In": 21.1, "I": 52.7}}, "structure": {"cell": {"a": 5.971, "c": 31.324}, "sites": [["Cs", "2a", 0, 0, 0], ["Cs", "4e", 0, 0, 0.1804], ["In", "4e", 0, 0, 0.3991], ["I", "2b", 0, 0, 0.5], ["I", "4e", 0, 0, 0.3014], ["I", "8g", 0, 0.5, 0.0961]], "relaxed_in": "r²SCAN+rVV10", "starting_structure": "a calculated one from the Alexandria database"}, "ground_state": {"method": "r²SCAN+rVV10", "program": "our DFT code", "energy_above_hull_meV_per_atom": 25, "magnetic_order": "none"}, "notes_on_the_results": {"notes": ["The basins leave out 3% of the cell, where the density is under 0.001 electrons per bohr³.", "The remaining notes are on the crystal's structure and ground state.", "In our runs, under 1% of the halogen-rich crystals that began from a measured structure were metals without moments. So the real crystal may distort, split its valences or take moments, and have a gap, though HSE06 seldom opened one in such a metal's own structure."]}, "run_times": {"this_property": ["Our DFT code, r²SCAN+rVV10 single point with Bader charges (12 atoms, 243 k-points): 20 s on 16 vCPUs (AMD EPYC)."]}}